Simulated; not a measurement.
{"molecule": "Mo(MeCp)(CO)", "what": "How carbonyl(methylcyclopentadienyl)molybdenum ionises, takes up an electron and breaks into ions, in the gas", "formula": "C7H7MoO", "ligands": {"MeCp": "methylcyclopentadienyl", "CO": "carbonyl"}, "about": "Each species is calculated as one molecule in vacuum, in its lowest form found. Molecules are chosen to fill series, and some have never been made.", "series": ["The ions of M(MeCp)(CO), in the gas", "The ions of Mo(CO)X, in the gas", "The ions of Mo(MeCp)(CO)ₙ, in the gas", "Ions by the loss of MeCp from M(MeCp)(CO), in the gas", "Ions by the loss of X from Mo(CO)X, in the gas", "Ions by the loss of MeCp from Mo(MeCp)(CO)ₙ, in the gas", "Ions by the loss of CO from M(MeCp)(CO), in the gas", "Ions by the loss of CO from Mo(CO)X, in the gas"], "method": {"program": "PySCF 2.15.1, with density fitting. Our own code converges most of its orbitals, by direct minimisation, moves the atoms, and does some of its sums in a faster order.", "structures": "Relaxed in ωB97X-D3(BJ) and def2-TZVP (def2-SVP on C and H past 12 atoms), with core potentials beyond Kr, and with diffuse s and p functions for an anion. Differences of its forces gave the harmonic vibrations. Hirshfeld's charges and spins rest on spherical, spin-restricted Hartree–Fock atoms in their ground configurations, with fractional fillings.", "search": "A neutral's shapes, conformers and spins were searched with the learned potential OrbMol-v2, and then with DFT. Each ion was relaxed in its likely spins, first in def2-SVP, from the neutral's structure, from forms that the potential proposed and, with up to 8 atoms, from stretched and bent ones. It's the lowest form that any start reached, even if its bonds changed. Other isomers weren't searched for, and may lie lower.", "energies": "Differences of single points on those structures, with all electrons and scalar relativity (X2C), in x2c-TZVPPall with diffuse s, p and d functions (on H, x2c-TZVPall with a diffuse s). Each electronic state is the lowest found in ωB97X-D3(BJ), and the other methods start from it. Open shells are unrestricted, and so is a singlet where that was found to lower it. The main method is ωB97M-V, whose VV10 term is added after convergence, and B2GP-PLYP is a double hybrid. Each species has the spin that is lowest in ωB97M-V, unless all three other functionals put another lower. PBE0, and r²SCAN more so, tend to spread a hole or an extra electron too widely, which makes such ions too stable. An anion counts only if it holds its electron, in ωB97M-V and at its own structure, since the energy of one that doesn't depends on the basis.", "CCSD(T)": "On BHandHLYP's determinant of the same state, in x2c-QZVPPall with diffuse s to f functions (on H, x2c-TZVPPall with diffuse s and p). The empty orbitals are cut to the natural ones with fillings over about 10⁻⁴, and MP2 adds the rest. The valence is correlated, with the outer core of groups 1 to 12 and the filled d shell of groups 13 and 14. It isn't extrapolated to a complete basis.", "shared_terms": "Every method's value includes the same spin–orbit shift, from two-component X2C with Boettger's screening, in a split-valence basis, with 30% exact and 70% non-collinear Slater exchange, whose spin part is scaled where a transition metal's spin would otherwise change. In tests that scaling itself lowered a state by up to 0.14 eV (2% of an ionisation energy), and which states had it isn't recorded. The shift can also miss much of a degenerate level's lowering, which matters most in small radicals of heavy metals. Adiabatic values and thresholds are for 0 K, with the same unscaled zero-point energies. Vertical ones have none. An affinity is positive where the anion lies below the neutral.", "neutrals_whose_search_was_refined_in_PBE0-D3(BJ)_in_dft": ["MeCp", "CO"]}, "checks_against_measurements": ["On 24 measured vertical ionisation energies of transition metals' compounds (d⁰ and d¹⁰ halides and oxides, metallocenes and two carbonyls), ωB97M-V is off by a mean of 0.22 eV (2.3%), which passes the limit of 5% that was set beforehand, as do its trends. Its mean signed error is -0.7%, and its largest is 0.64 eV. Its differences between related molecules are 32% off, and 27 of the 30 that are clearly not zero have the right sign. The other methods' mean errors are PBE0-D3(BJ) 3.5% on 24, r²SCAN-D4 4.2% on 24, B2GP-PLYP-D3(BJ) 4.2% on 24, CCSD(T) 1.6% on 16.", "On 23 measured adiabatic ionisation energies of transition metals' compounds (small oxides, carbonyls, Cp compounds and three monofluorides), ωB97M-V is off by a mean of 0.22 eV (2.9%), which passes the limit of 5% that was set beforehand, as do its trends. Its mean signed error is -1.8%, and its largest is 0.68 eV. Its differences between related molecules are 16% off, and 37 of the 38 that are clearly not zero have the right sign. The other methods' mean errors are PBE0-D3(BJ) 2.4% on 23, r²SCAN-D4 2.7% on 23, B2GP-PLYP-D3(BJ) 7.1% on 23, CCSD(T) 1.7% on 14.", "On 36 measured adiabatic electron affinities of transition metals' compounds (mostly oxides and carbonyls, with only two halides), ωB97M-V is off by a mean of 0.20 eV (9.8%), which passes the limit of 12% that was set beforehand, as do its trends. Its mean signed error is -5.6%, and its largest is 0.82 eV. Its differences between related molecules are 32% off, and 71 of the 72 that are clearly not zero have the right sign. The other methods' mean errors are PBE0-D3(BJ) 9.5% on 36, r²SCAN-D4 10.7% on 36, B2GP-PLYP-D3(BJ) 18.5% on 36, CCSD(T) 4.9% on 30.", "On 14 measured vertical detachment energies (two thirds of them of metal halides' closed-shell anions), ωB97M-V is off by a mean of 0.13 eV (2.7%), but that is too few to judge. It gave no value for 1 more. Its mean signed error is -2.0%, and its largest is 0.22 eV. Its differences between related molecules are 17% off, and 5 of the 5 that are clearly not zero have the right sign. The other methods' mean errors are PBE0-D3(BJ) 11.1% on 14, r²SCAN-D4 15.0% on 14, B2GP-PLYP-D3(BJ) 5.4% on 14, CCSD(T) 1.2% on 14.", "On 16 measured thresholds of dissociative ionisation (of halomethanes, three hydrides and three carbonyls), ωB97M-V is off by a mean of 0.25 eV (2.1%), which passes the limit of 3% that was set beforehand, as do its trends. It had no case like this one, so this counts as unchecked.", "Vertical affinities and the other thresholds have no check of their own."], "check_of_the_search": "120 of these molecules, of up to 25 atoms, were drawn at random and calculated again from other starts, with twice the search. Of 63 main-group ones, 59 kept their ionisation energies and adiabatic affinity within 0.05 eV (about 0.5% of an ionisation energy), and in 1 a value changed by over 0.2 eV or only one search found the ion. Of 57 with a transition metal, 54 kept their ionisation energies and adiabatic affinity within 0.05 eV (about 0.5% of an ionisation energy), and in none a value changed by over 0.2 eV or only one search found the ion.", "check_in_a_second_code": "Psi4 1.11 repeated ωB97M-V's single points for 56 small molecules drawn at random, from its own first guess and with no search for the electronic state. Of 99 adiabatic ionisation energies and affinities, 88 agree within 0.02 eV (about 0.2% of an ionisation energy, or 1% of an affinity), and 9 differ by over 0.1 eV. In 8 of those Psi4's total energies are the higher, as they would be if it stopped in a higher state. The median difference is 0.3 meV. ", "doubts": ["Some of these results are doubtful; see the notes after them."], "ionisation": {"vertical_ionisation_energy": {"eV": {"ωB97M-V": 6.49, "PBE0-D3(BJ)": 6.47, "r²SCAN-D4": 6.46, "B2GP-PLYP-D3(BJ)": 6.56, "CCSD(T)": 6.6}, "agreement": "They agree on its sign, and span 0.14 eV (2% of ωB97M-V's).", "of_which_eV": {"spin–orbit": 0.01}}, "adiabatic_ionisation_energy": {"eV": {"ωB97M-V": 6.21, "PBE0-D3(BJ)": 6.24, "r²SCAN-D4": 6.28, "B2GP-PLYP-D3(BJ)": 6.33, "CCSD(T)": 6.37}, "agreement": "They agree on its sign, and span 0.16 eV (3% of ωB97M-V's).", "of_which_eV": {"zero-point": 0.0, "spin–orbit": 0.01}}, "the_ion's_relaxation_from_the_neutral's_structure_in_ωB97M-V_eV": -0.28, "the_orbital_that_is_emptied_in_ωB97M-V": {"percent_on": {"Mo 4d": 71, "C 2p": 15, "O 2p": 11}, "rms_radius_Å": 1.7, "without_that_electron_it_is_a": "triplet"}}, "attachment": {"vertical_electron_affinity": {"eV": {"ωB97M-V": 0.52, "PBE0-D3(BJ)": 0.58, "r²SCAN-D4": 0.73, "B2GP-PLYP-D3(BJ)": 0.63, "CCSD(T)": 0.71}, "agreement": "They agree on its sign, and span 0.21 eV (40% of ωB97M-V's).", "of_which_eV": {"spin–orbit": -0.01}}, "adiabatic_electron_affinity": {"eV": {"ωB97M-V": 0.65, "PBE0-D3(BJ)": 0.74, "r²SCAN-D4": 0.88, "B2GP-PLYP-D3(BJ)": 0.65, "CCSD(T)": 0.81}, "agreement": "They agree on its sign, and span 0.23 eV (35% of ωB97M-V's).", "of_which_eV": {"zero-point": 0.06, "spin–orbit": 0.01}}, "anion's_vertical_detachment_energy": {"eV": {"ωB97M-V": 0.75, "PBE0-D3(BJ)": 0.84, "r²SCAN-D4": 0.92, "B2GP-PLYP-D3(BJ)": 0.82, "CCSD(T)": 0.88}, "agreement": "They agree on its sign, and span 0.17 eV (23% of ωB97M-V's).", "of_which_eV": {"spin–orbit": 0.02}}, "the_ion's_relaxation_from_the_neutral's_structure_in_ωB97M-V_eV": -0.04, "the_extra_electron's_orbital_in_the_relaxed_anion_in_ωB97M-V": {"percent_on": {"Mo 4d": 52, "C 2p": 31, "O 2p": 6, "beyond the free atoms' filled and partly filled shells": 10}, "rms_radius_Å": 2.0, "without_that_electron_it_is_a": "doublet"}}, "breaking": {"a_threshold_is": "The least energy that an electron has to bring, for two parts at rest in their lowest forms. An ion can appear later than that, since no barrier or rate of breaking is calculated, and attachment happens only at the molecule's resonances, which aren't calculated either. A negative threshold means that the step gives out energy. To break a bond into neutrals or an ion pair, an electron usually has to excite the molecule first, which can take several eV more than the energy given. Only the breaks that are listed were calculated, and another, such as one within a ligand or the loss of H2 or HX, may need less.", "breaks": [{"parts": [{"species": "Mo(CO)", "name": "carbonylmolybdenum", "spins": {"Mo(CO)": "quintet", "Mo(CO)⁺": "sextet", "Mo(CO)⁻": "quartet"}, "in_ωB97M-V_eV": {"adiabatic ionisation energy": 6.13, "adiabatic electron affinity": 0.87}}, {"species": "MeCp", "name": "methylcyclopentadienyl radical", "spins": {"MeCp": "doublet", "MeCp⁺": "triplet", "MeCp⁻": "singlet"}, "in_ωB97M-V_eV": {"adiabatic ionisation energy": 8.0, "adiabatic electron affinity": 1.6}}], "thresholds": [{"bond dissociation energy at 0 K": "Mo(MeCp)(CO) → Mo(CO) + MeCp", "eV": {"ωB97M-V": 4.09, "PBE0-D3(BJ)": 3.93, "r²SCAN-D4": 3.79, "B2GP-PLYP-D3(BJ)": 4.55, "CCSD(T)": 4.33}, "agreement": "They agree on its sign, and span 0.76 eV (19% of ωB97M-V's).", "of_which_eV": {"zero-point": -0.16, "spin–orbit": 0.01}}, {"dissociative ionisation": "e⁻ + Mo(MeCp)(CO) → Mo(CO)⁺ + MeCp + 2 e⁻", "eV": {"ωB97M-V": 10.22, "PBE0-D3(BJ)": 10.4, "r²SCAN-D4": 10.42, "B2GP-PLYP-D3(BJ)": 10.77, "CCSD(T)": 10.61}, "agreement": "They agree on its sign, and span 0.55 eV (5% of ωB97M-V's).", "of_which_eV": {"zero-point": -0.16, "spin–orbit": 0.02}, "dissociation_energy_of_Mo(MeCp)(CO)⁺_into_these_in_ωB97M-V_eV": 4.01}, {"dissociative ionisation": "e⁻ + Mo(MeCp)(CO) → Mo(CO) + MeCp⁺ + 2 e⁻", "eV": {"ωB97M-V": 12.09, "PBE0-D3(BJ)": 11.84, "r²SCAN-D4": 11.63, "B2GP-PLYP-D3(BJ)": 12.43, "CCSD(T)": 12.41}, "agreement": "They agree on its sign, and span 0.80 eV (7% of ωB97M-V's).", "of_which_eV": {"zero-point": -0.13, "spin–orbit": 0.01}, "dissociation_energy_of_Mo(MeCp)(CO)⁺_into_these_in_ωB97M-V_eV": 5.88}, {"dissociative attachment": "e⁻ + Mo(MeCp)(CO) → Mo(CO)⁻ + MeCp", "eV": {"ωB97M-V": 3.22, "PBE0-D3(BJ)": 3.19, "r²SCAN-D4": 3.03, "B2GP-PLYP-D3(BJ)": 3.78, "CCSD(T)": 3.3}, "agreement": "They agree on its sign, and span 0.75 eV (23% of ωB97M-V's).", "of_which_eV": {"zero-point": -0.17, "spin–orbit": 0.01}, "dissociation_energy_of_Mo(MeCp)(CO)⁻_into_these_in_ωB97M-V_eV": 3.86}, {"dissociative attachment": "e⁻ + Mo(MeCp)(CO) → Mo(CO) + MeCp⁻", "eV": {"ωB97M-V": 2.49, "PBE0-D3(BJ)": 2.39, "r²SCAN-D4": 2.28, "B2GP-PLYP-D3(BJ)": 2.9, "CCSD(T)": 2.67}, "agreement": "They agree on its sign, and span 0.62 eV (25% of ωB97M-V's).", "of_which_eV": {"zero-point": -0.18, "spin–orbit": 0.01}, "dissociation_energy_of_Mo(MeCp)(CO)⁻_into_these_in_ωB97M-V_eV": 3.14}, {"ion pair": "e⁻ + Mo(MeCp)(CO) → Mo(CO)⁺ + MeCp⁻ + e⁻", "eV": {"ωB97M-V": 8.62, "PBE0-D3(BJ)": 8.85, "r²SCAN-D4": 8.92, "B2GP-PLYP-D3(BJ)": 9.12, "CCSD(T)": 8.95}, "agreement": "They agree on its sign, and span 0.50 eV (6% of ωB97M-V's).", "of_which_eV": {"zero-point": -0.18, "spin–orbit": 0.02}}]}, {"parts": [{"species": "Mo(MeCp)", "name": "(methylcyclopentadienyl)molybdenum", "spins": {"Mo(MeCp)": "sextet", "Mo(MeCp)⁺": "triplet", "Mo(MeCp)⁻": "septet"}, "in_ωB97M-V_eV": {"adiabatic ionisation energy": 5.54, "adiabatic electron affinity": 0.94}}, {"species": "CO", "name": "carbon monoxide", "spins": {"CO": "singlet", "CO⁺": "doublet"}, "in_ωB97M-V_eV": {"adiabatic ionisation energy": 14.21}, "notes": ["No form of CO⁻ was found that holds its electron and lies less than 1 eV above CO, in ωB97X-D3(BJ) and without zero-point energy."]}], "thresholds": [{"bond dissociation energy at 0 K": "Mo(MeCp)(CO) → Mo(MeCp) + CO", "eV": {"ωB97M-V": 2.13, "PBE0-D3(BJ)": 2.43, "r²SCAN-D4": 2.45, "B2GP-PLYP-D3(BJ)": 2.62, "CCSD(T)": 2.35}, "agreement": "They agree on its sign, and span 0.49 eV (23% of ωB97M-V's).", "of_which_eV": {"zero-point": -0.13, "spin–orbit": 0.0}}, {"dissociative ionisation": "e⁻ + Mo(MeCp)(CO) → Mo(MeCp)⁺ + CO + 2 e⁻", "eV": {"ωB97M-V": 7.68, "PBE0-D3(BJ)": 8.0, "r²SCAN-D4": 8.17, "B2GP-PLYP-D3(BJ)": 8.03, "CCSD(T)": 7.94}, "agreement": "They agree on its sign, and span 0.49 eV (6% of ωB97M-V's).", "of_which_eV": {"zero-point": -0.1, "spin–orbit": 0.01}, "dissociation_energy_of_Mo(MeCp)(CO)⁺_into_these_in_ωB97M-V_eV": 1.47}, {"dissociative ionisation": "e⁻ + Mo(MeCp)(CO) → Mo(MeCp) + CO⁺ + 2 e⁻", "eV": {"ωB97M-V": 16.35, "PBE0-D3(BJ)": 16.4, "r²SCAN-D4": 16.29, "B2GP-PLYP-D3(BJ)": 16.64, "CCSD(T)": 16.35}, "agreement": "They agree on its sign, and span 0.35 eV (2% of ωB97M-V's).", "of_which_eV": {"zero-point": -0.13, "spin–orbit": 0.0}, "dissociation_energy_of_Mo(MeCp)(CO)⁺_into_these_in_ωB97M-V_eV": 10.14}, {"dissociative attachment": "e⁻ + Mo(MeCp)(CO) → Mo(MeCp)⁻ + CO", "eV": {"ωB97M-V": 1.19, "PBE0-D3(BJ)": 1.48, "r²SCAN-D4": 1.42, "B2GP-PLYP-D3(BJ)": 1.69, "CCSD(T)": 1.26}, "agreement": "They agree on its sign, and span 0.50 eV (42% of ωB97M-V's).", "of_which_eV": {"zero-point": -0.16, "spin–orbit": 0.01}, "dissociation_energy_of_Mo(MeCp)(CO)⁻_into_these_in_ωB97M-V_eV": 1.84}, {"ion pair": "e⁻ + Mo(MeCp)(CO) → Mo(MeCp)⁻ + CO⁺ + e⁻", "eV": {"ωB97M-V": 15.41, "PBE0-D3(BJ)": 15.46, "r²SCAN-D4": 15.25, "B2GP-PLYP-D3(BJ)": 15.71, "CCSD(T)": 15.26}, "agreement": "They agree on its sign, and span 0.46 eV (3% of ωB97M-V's).", "of_which_eV": {"zero-point": -0.16, "spin–orbit": 0.01}}]}], "notes": ["In ωB97M-V the lowest dissociative ionisation here is e⁻ + Mo(MeCp)(CO) → Mo(MeCp)⁺ + CO + 2 e⁻, at 7.68 eV. It's the lowest in the other methods too.", "In ωB97M-V the lowest dissociative attachment here is e⁻ + Mo(MeCp)(CO) → Mo(MeCp)⁻ + CO, at 1.19 eV. It's the lowest in the other methods too."]}, "structures": [{"species": "Mo(MeCp)(CO)", "spin": "doublet", "⟨S²⟩_in_ωB97M-V": 0.76, "spins_relaxed": ["doublet", "quartet", "sextet"], "electronic_energies_of_other_low_spins_over_this_one_eV": {"sextet": {"ωB97M-V": 0.14, "PBE0-D3(BJ)": 0.09, "r²SCAN-D4": 0.04, "B2GP-PLYP-D3(BJ)": 0.4}, "quartet": {"ωB97M-V": 0.27, "PBE0-D3(BJ)": 0.29, "r²SCAN-D4": 0.3, "B2GP-PLYP-D3(BJ)": 0.47}}, "starts_relaxed": {"by the learned potential": 126, "by DFT": 8}, "in_ωB97X-D3(BJ)": {"parts": [{"part": "Mo", "count": 1, "Hirshfeld_charge_e": 0.4, "Hirshfeld_spin": 0.92}, {"part": "MeCp", "count": 1, "distances_Å": {"Mo–C": [2.197, 2.208, 2.259, 2.264, 2.339]}, "Hirshfeld_charge_e": -0.12, "Hirshfeld_spin": 0.12}, {"part": "CO", "count": 1, "distances_Å": {"Mo–C": 1.933}, "Hirshfeld_charge_e": -0.27, "Hirshfeld_spin": -0.03}], "angles_degrees": {"C–Mo–MeCp": [120]}, "zero_point_energy_eV": 3.288, "atoms_Å": "Mo 0.000 0.000 0.000; C 1.676 -1.388 -0.306; C 0.794 -1.466 -1.448; C 1.172 -1.223 -2.881; C -0.450 -1.992 -0.966; C -0.347 -2.273 0.428; C 0.955 -1.875 0.836; H 2.724 -1.093 -0.334; H 0.291 -0.939 -3.476; H 1.909 -0.412 -2.961; H 1.608 -2.131 -3.330; H -1.334 -2.159 -1.584; H -1.122 -2.703 1.061; H 1.349 -1.939 1.852; C 0.906 1.422 -0.945; O 1.587 2.091 -1.613"}}, {"species": "Mo(MeCp)(CO)⁺", "spin": "triplet", "⟨S²⟩_in_ωB97M-V": 2.02, "spins_relaxed": ["singlet", "triplet", "quintet"], "electronic_energies_of_other_low_spins_over_this_one_eV": {"singlet": {"ωB97M-V": 0.24, "PBE0-D3(BJ)": 0.31, "r²SCAN-D4": 0.33, "B2GP-PLYP-D3(BJ)": 0.28, "note": "This is a mixture of spins (⟨S²⟩ is 0.89 in ωB97M-V), so the pure singlet's gap may differ much. It's probably about twice as large."}}, "starts_relaxed": {"by the learned potential": 60, "by DFT": 7}, "in_ωB97X-D3(BJ)": {"parts": [{"part": "Mo", "count": 1, "Hirshfeld_charge_e": 0.66, "Hirshfeld_spin": 1.73}, {"part": "MeCp", "count": 1, "distances_Å": {"Mo–C": [2.183, 2.189, 2.241, 2.269, 2.311]}, "Hirshfeld_charge_e": 0.29, "Hirshfeld_spin": 0.15}, {"part": "CO", "count": 1, "distances_Å": {"Mo–C": 2.054}, "Hirshfeld_charge_e": 0.05, "Hirshfeld_spin": 0.12}], "angles_degrees": {"C–Mo–MeCp": [114]}, "zero_point_energy_eV": 3.292, "atoms_Å": "Mo 0.000 0.000 0.000; C -0.494 -2.230 0.348; C 0.852 -1.970 0.733; C 1.446 -2.165 2.096; C 1.552 -1.485 -0.422; C 0.617 -1.436 -1.524; C -0.648 -1.886 -1.023; H -1.284 -2.588 1.011; H 2.229 -1.421 2.303; H 0.680 -2.113 2.883; H 1.914 -3.161 2.147; H 2.619 -1.267 -0.468; H 0.845 -1.184 -2.560; H -1.572 -1.953 -1.600; C 1.260 1.328 -0.930; O 2.041 1.907 -1.515"}}, {"species": "Mo(MeCp)(CO)⁻", "spin": "triplet", "⟨S²⟩_in_ωB97M-V": 2.01, "spins_relaxed": ["singlet", "triplet", "quintet"], "electronic_energies_of_other_low_spins_over_this_one_eV": {"quintet": {"ωB97M-V": -0.09, "PBE0-D3(BJ)": 0.0, "r²SCAN-D4": 0.01, "B2GP-PLYP-D3(BJ)": 0.04}, "singlet": {"ωB97M-V": 0.02, "PBE0-D3(BJ)": 0.04, "r²SCAN-D4": 0.02, "B2GP-PLYP-D3(BJ)": -0.07, "note": "This is a mixture of spins (⟨S²⟩ is 0.54 in ωB97M-V), so the pure singlet's gap may differ much."}}, "starts_relaxed": {"by the learned potential": 80, "by DFT": 7}, "in_ωB97X-D3(BJ)": {"parts": [{"part": "Mo", "count": 1, "Hirshfeld_charge_e": 0.11, "Hirshfeld_spin": 1.54}, {"part": "MeCp", "count": 1, "distances_Å": {"Mo–C": [2.208, 2.212, 2.339, 2.34, 2.409]}, "Hirshfeld_charge_e": -0.57, "Hirshfeld_spin": 0.23}, {"part": "CO", "count": 1, "distances_Å": {"Mo–C": 1.897}, "Hirshfeld_charge_e": -0.53, "Hirshfeld_spin": 0.23}], "angles_degrees": {"C–Mo–MeCp": [126]}, "zero_point_energy_eV": 3.225, "atoms_Å": "Mo 0.000 0.000 0.000; C 1.638 -1.454 -0.280; C 0.744 -1.525 -1.419; C 1.127 -1.275 -2.850; C -0.493 -2.084 -0.944; C -0.374 -2.336 0.453; C 0.934 -1.961 0.869; H 2.689 -1.169 -0.323; H 0.242 -1.000 -3.446; H 1.838 -0.438 -2.916; H 1.592 -2.167 -3.316; H -1.373 -2.288 -1.557; H -1.159 -2.738 1.098; H 1.335 -2.060 1.878; C 0.812 1.485 -0.857; O 1.432 2.286 -1.491"}}], "notes_on_the_results": {"doubts": ["ωB97M-V is 0.39 eV from CCSD(T) for e⁻ + Mo(MeCp)(CO) → Mo(CO)⁺ + MeCp + 2 e⁻, so the main value is unsure.", "CCSD(T) is unsure, since its triples move it by 0.98 eV for e⁻ + Mo(MeCp)(CO) → Mo(CO)⁺ + MeCp + 2 e⁻ (and over 0.6 eV for 7 more thresholds).", "The sextet of Mo(MeCp)(CO) lies too close to its doublet to be sure of its spin.", "In the reference determinant of B2GP-PLYP-D3(BJ), Mo(MeCp)(CO) is a mixture of spins (⟨S²⟩ is 0.92, against 0.75 for a pure doublet), which makes B2GP-PLYP-D3(BJ) less sure.", "The methods disagree on the spin of Mo(MeCp)(CO)⁻: the quintet is lower in ωB97M-V, by up to 0.09 eV. The relaxed Mo(MeCp)(CO)⁻ is taken as the triplet in every method.", "The methods disagree on the spin of Mo(MeCp)(CO)⁻: the singlet is lower in B2GP-PLYP-D3(BJ), by up to 0.07 eV. The relaxed Mo(MeCp)(CO)⁻ is taken as the triplet in every method.", "In the reference determinant of B2GP-PLYP-D3(BJ), Mo(MeCp)(CO)⁻ is a mixture of spins (⟨S²⟩ is 2.29, against 2.00 for a pure triplet), which makes B2GP-PLYP-D3(BJ) less sure.", "In B2GP-PLYP-D3(BJ), Mo(MeCp)(CO)⁻ slid away from the electronic state that it started in.", "The methods disagree on the spin of Mo(CO)⁻: the doublet is lower in B2GP-PLYP-D3(BJ), by up to 0.11 eV. The relaxed Mo(CO)⁻ is taken as the quartet in every method.", "In ωB97M-V, Mo(CO)⁻ is a mixture of spins (⟨S²⟩ is 4.20, against 3.75 for a pure quartet), and no energy is corrected for that.", "The methods disagree on the spin of MeCp⁺: the singlet is lower in ωB97M-V, by up to 0.04 eV. The relaxed MeCp⁺ is taken as the triplet in every method.", "In ωB97M-V, Mo(MeCp)(CO)⁻ at the neutral's structure is a mixture of spins (⟨S²⟩ is 0.74, against 0.00 for a pure singlet), and no energy is corrected for that.", "In the reference determinant of B2GP-PLYP-D3(BJ), Mo(MeCp)(CO) at the anion's structure is a mixture of spins (⟨S²⟩ is 1.20, against 0.75 for a pure doublet), which makes B2GP-PLYP-D3(BJ) less sure."]}, "run_times": ["search over shapes, conformers and spins, with the learned potential OrbMol-v2, 3 runs (3 to 16 atoms): 14 to 156 s each on 4 vCPUs (AMD EPYC, Intel Xeon).", "ωB97X-D3(BJ) relaxations of a neutral species, with its vibrations, and its single points in four functionals and with spin–orbit coupling, and its ions at that structure, its Hartree–Fock orbitals and its dipole in small fields, in PySCF, 2 runs (14 to 16 atoms): 2,039 to 4,225 s each on 8 vCPUs (AMD EPYC).", "CCSD(T) in a quadruple-zeta basis, in PySCF, 6 runs (16 atoms): 10,363 to 17,958 s each on 32 vCPUs (AMD EPYC).", "search over the ions' shapes, conformers and spins, with the learned potential OrbMol-v2, 4 runs (3 to 16 atoms): 23 to 223 s each on 4 vCPUs (AMD EPYC).", "ωB97X-D3(BJ) relaxations of a cation, with its vibrations, and its single points in four functionals and with spin–orbit coupling, in PySCF, 2 runs (14 to 16 atoms): 1,251 to 1,673 s each on 8 vCPUs (AMD EPYC).", "ωB97X-D3(BJ) relaxations of an anion, with its vibrations, and its single points in four functionals and with spin–orbit coupling, in PySCF, 2 runs (14 to 16 atoms): 3,121 to 4,242 s each on 8 vCPUs (AMD EPYC, Intel Xeon).", "ωB97X-D3(BJ) relaxations of a neutral species, with its vibrations, and its single points in four functionals and with spin–orbit coupling, and its ions at that structure, its Hartree–Fock orbitals and its dipole in small fields, in PySCF, 3 runs (2 to 13 atoms): 21 to 669 s each on 4 vCPUs (AMD EPYC).", "CCSD(T) in a quadruple-zeta basis, in PySCF, 9 runs (3 to 13 atoms): 122 to 767 s each on 8 vCPUs (AMD EPYC, Intel Xeon).", "ωB97X-D3(BJ) relaxations of a cation, with its vibrations, and its single points in four functionals and with spin–orbit coupling, in PySCF, 3 runs (2 to 13 atoms): 26 to 481 s each on 4 vCPUs (AMD EPYC).", "ωB97X-D3(BJ) relaxations of an anion, with its vibrations, and its single points in four functionals and with spin–orbit coupling, in PySCF, 2 runs (3 to 13 atoms): 534 to 564 s each on 4 vCPUs (AMD EPYC).", "CCSD(T) in a quadruple-zeta basis, in PySCF, 6 runs (14 atoms): 5,390 to 7,099 s each on 16 vCPUs (AMD EPYC).", "CCSD(T) in a quadruple-zeta basis, in PySCF, 2 runs (2 atoms): 7 to 11 s each on 4 vCPUs (AMD EPYC).", "ωB97X-D3(BJ) relaxations of an anion, in PySCF (2 atoms): 14 s on 4 vCPUs (AMD EPYC).", "a repeat of two charges' ωB97M-V single points, for the orbital between them, in PySCF (16 atoms): 357 s on 8 vCPUs (AMD EPYC)."]}